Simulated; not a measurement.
{"formula": "ZnSiN2", "space_group": "Pna2_1", "property": "relaxed structure and ground state", "method": {"name": "RPBE", "program": "dft", "in_general": "The crystal is relaxed with density functional theory in a plane-wave PAW code, using RPBE, a GGA functional, with spin. DFT starts from a learned potential's guess (PET-MAD or PET-OMat) where that lies near the starting structure, and from the starting structure too where the guess goes far. A few collinear magnetic orders are tried wherever a moment survives, and the relaxation keeps the starting symmetry unless such an order lowers it. All this is at 0 K, for perfectly ordered crystals, without zero-point energy, spin–orbit coupling, a Hubbard U or long-range dispersion forces."}, "structure": {"cell": {"a": 5.318, "b": 6.359, "c": 5.104}, "sites": [["Zn", "4a", 0.0844, 0.1245, 0], ["Si", "4a", 0.0718, 0.6252, 0.0007], ["N", "4a", 0.0544, 0.598, 0.3456], ["N", "4a", 0.109, 0.1528, 0.4063]], "relaxed_in": "RPBE", "starting_structure": "a calculated one from the Materials Project", "before_relaxation": {"space_group": "Pna2_1", "cell": {"a": 5.239, "b": 6.252, "c": 5.025}, "sites": [["Zn", "4a", 0.0835, 0.1244, 0], ["Si", "4a", 0.0727, 0.6251, 0.0006], ["N", "4a", 0.0557, 0.5985, 0.3462], ["N", "4a", 0.108, 0.1522, 0.4054]]}}, "values": {"volume_Å3_per_atom": 10.79, "density_g_per_cm3": 4.68, "formation_energy_eV_per_atom": -0.602, "band_gap_eV": 3.06, "least_direct_gap_eV": 3.36, "magnetic_order": "none"}, "notes_on_the_results": {"notes": ["Relaxed ZnSiN₂: space group Pna2_1, 16 atoms in the primitive cell, 10.79 Å³ per atom, 4.68 g/cm³", "Neighbours: Zn has 4 N at 2.07 to 2.10 Å [ZnN₄ tetrahedron, angles 105 to 117°]. Si has 4 N (1 at 1.76 and 3 at 1.77 Å) [SiN₄ tetrahedron]. N1 has 2 Si at 1.76 and 1.77 Å (123° apart) and 2 Zn at 2.07 and 2.08 Å. N2 has 2 Si at 1.77 Å (122° apart) and 2 Zn at 2.09 and 2.10 Å. The shortest Zn–Si distance is 3.04 Å, Si–Si 3.10 Å and Zn–Zn 3.10 Å.", "Formation energy: −0.602 eV per atom, from hcp Zn (space group P6_3/mmc), Si (space group Fd-3m) and N₂ molecules.", "Magnetism: no moments survive from a start with parallel spins.", "Band gap (RPBE): 3.06 eV, indirect, from the zone-boundary point k = (0, 0.5, 0.5) to Γ. The least direct gap is 3.36 eV, at Γ. Here k is in the reciprocal axes of the conventional cell."]}, "run_times": {"this_calculation": ["RPBE single point, 2 runs (16 atoms): 12 s (72 k-points, spin-polarised) and 15 s (200 k-points) on 4 vCPUs (AMD EPYC).", "RPBE relaxation (16 atoms, 72 k-points, 5 steps): 14 s on 4 vCPUs (AMD EPYC).", "RPBE single point with band energies, 2 runs (16 atoms, 54 k-points): 6 s (bands at 15 k-points) and 19 s (bands at 94 k-points) on 4 vCPUs (AMD EPYC).", "Together these used 4.4 vCPU-minutes."]}}